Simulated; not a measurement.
{"step": "ScCp3* → ScCp2* + (Cp)*", "covered_by": "Sc*, 21 in the cell, or 10.3 a nm²", "abbreviations": {"Cp": "cyclopentadienyl, C5H5"}, "face": "Al₃Sc(111)", "about": "Part of a network of reactions for the thermal atomic layer deposition of Al3Sc on itself. The slab was cut from the crystal at rev-vdW-DF2's lattice (a = 4.094 Å), and is 7.3 Å thick, with its lowest 50% of atoms held and Al and Sc outermost. In rev-vdW-DF2 it had the lowest surface energy of 9 endings of 5 low-index faces that aren't polar, each in its smallest cell, at chemical potentials midway between those of the film's equilibria with its two neighbouring solids. In rev-vdW-DF2's tests of this slab with Cl, CO and an adatom, a finer k-mesh than the energies' moved an energy of adsorption by up to 0.03 eV (2.3%), a wider cell (where the site was the same) by 0.04 eV (2.8%), and more held layers by 0.11 eV (7.6%), where the percentages are of those energies' mean size.", "method": "Plane-wave PAW DFT in our DFT code. rev-vdW-DF2 made the structures and vibrations, from starts that learned potentials proposed, and r²SCAN+rVV10, optB88-vdW and RPBE are single points on those structures. optB88-vdW is close kin to rev-vdW-DF2, so their agreement shows little. RPBE has no dispersion, so it binds large fragments too weakly, to the slab and to each other. A star marks what is adsorbed. Energies are electronic, with no zero-point energy unless they say so. PET-MAD ran with D3 dispersion. The slab is Al84Sc28, with its lowest 56 atoms held, in a cell of 2.03 nm² by 30 Å, with a dipole correction. Its k-mesh is 2×2 shifted for structures and 2×2 shifted for energies, which are extrapolated from a Gaussian smearing of 0.2 eV. Each energy had a search for lower electronic states. rev-vdW-DF2's also tested for a magnet, and the other methods have spin only where it found one. But r²SCAN+rVV10, which favours magnets, was tried with spin on this layer in any case. In a bond or a structure the slab's atoms are marked (s) and the layer's (l), and z is from the slab's highest atom under the layer alone. Atoms count as bonded within 1.22 times the sum of their covalent radii plus 0.1 Å, and hollows of different stacking aren't told apart. Wavenumbers are with the slab held still, so by the reduced mass the stretch of a bond to one of its atoms is too low, by up to about half where that atom is much the lighter. The layer is held still too, so the stretch of a heavy atom's bond to one of its light atoms can be several times too low. The layer serves as the surface. Its atoms stay near their places in the lowest arrangement found in which all touch the slab, and none of the slab's moves by over about 1.8 Å. Each energy is taken against that layer alone. Whatever the equation names is added to the whole layer. Whether such a layer would form, or last at a process's temperature, isn't tested here. Each reactant and product is at its lowest found, in a cell of its own with the whole layer. But ScCp3* was sought by landing the free molecule, so a lower form may lie behind a barrier. A path may pass through such a form, and the values still count from the given one.", "the_layer_alone_in_rev-vdW-DF2": {"copies_by_their_bonds": {"Sc to 3 Al": 14, "Sc to 1 Sc": 7}, "contacts_of_bonding_length_between_copies": {"Sc–Sc": 63}}, "search": "The learned potential PET-MAD began 32 scans, and refined the lowest. DFT tried 4 of its lowest paths, and a lower one may exist. Moves between sites are taken to be faster than the step.", "known_errors": ["Against 15 barriers of small molecules on Ru, Rh, Ir and NiAl, derived from measurements (three are those of functionals that match molecular beams, one of them RPBE), the mean absolute error was 0.41 eV (46% of the mean size) in rev-vdW-DF2, 0.50 (55%) in r²SCAN+rVV10, 0.35 (39%) in optB88-vdW and 0.16 (18%) in RPBE. On average rev-vdW-DF2 put the 7 from the gas 0.56 eV (77%) too low, the 5 splittings on the surface 0.29 eV (31%) too low and the 3 recombinations 0.28 eV (22%) too high. In rev-vdW-DF2, 29 differences between them of over 0.2 eV (0.87 on average) were 58% off, and 86% had the right sign. So rev-vdW-DF2 missed our pass mark (0.2 eV and 25%, with differences under 50% off and 85% right in sign). RPBE met it. Trends between faces are barely tested. No measured case had a halogen, a precursor or a large ligand, or was on Mo or a silicide.", "In all 26 whole reactions that were checked against tabulated enthalpies (of metal halides, carbonyls and RuO₄), all four methods put the way from the gaseous precursor to the film too far uphill, by a mean 1.6 to 1.9 eV a molecule (47% to 57% of the mean size). Their spread doesn't show this error, and how it's shared among the steps is unknown.", "That check is of clean faces. Among spectators only two values were checked, water's binding among O on Ru and CO's barrier to burning among O on Rh (with 0.44 of a layer, against the measured 0.5), and the mean absolute error was 0.18 eV (20% of the mean size) in rev-vdW-DF2, 0.33 (37%) in r²SCAN+rVV10, 0.18 (21%) in optB88-vdW and 0.27 (30%) in RPBE. These are too few for a pass.", "A lower arrangement may exist. A fragment that is no step's reactant has seldom had such a start.", "Of 161 random states and tops on covered faces, a search twice as long from another seed found one lower by over 0.1 eV for 29 (18%), by 1.12 eV at most, and only a higher one for 25. It found one for 1 of the 2 that had none.", "In 14 random cases with no spin in the narrower cells, VASP's r²SCAN+rVV10 gave the saddles' heights over their two ends within 0.008 eV of this program's on average (1.0% of their mean size), and 0.04 eV at worst."], "outcome": "On the lowest proposed path DFT couldn't converge this step's saddle, so the barrier is only an estimate, which may be too high or too low. The top is no stationary point: DFT relaxed it with its reacting coordinates held where PET-MAD's path was highest, and with springs on any other bond within the adsorbate that was about to part. ", "in_rev-vdW-DF2": {"apart": {"ScCp3*": "Sc to 2 Sc; C to 2 Sc; C to 3 Sc (×9); H to 3 Sc (×2)"}, "at_the_top": {"bonds_to_the_slab_Å": {"Sc1–Sc(l)": [3.46], "C12–Sc(l)": [2.24, 2.74], "C14–Sc(l)": [2.29, 2.43, 2.82], "C16–Sc(l)": [2.33, 2.48, 2.54], "C18–Sc(l)": [2.36, 2.54, 2.75], "C20–Sc(l)": [2.31, 2.45, 2.6], "H21–Sc(l)": [2.27], "C22–Sc(l)": [2.59], "C24–Sc(l)": [2.23, 2.42, 2.48], "H25–Sc(l)": [2.08, 2.13], "C26–Sc(l)": [2.25, 2.33, 2.42], "H27–Sc(l)": [2.04, 2.16], "C28–Sc(l)": [2.5], "C30–Sc(l)": [2.54]}, "own_bonds_Å": {"Sc1–C2": 2.44, "Sc1–C4": 2.46, "C2–C4": 1.42, "Sc1–C6": 2.47, "C4–C6": 1.42, "Sc1–C8": 2.46, "C6–C8": 1.42, "Sc1–C10": 2.44, "C2–C10": 1.42, "C8–C10": 1.42, "C12–C14": 1.56, "C14–C16": 1.52, "Sc1–C18": 2.74, "C16–C18": 1.55, "Sc1–H19": 2.14, "C18–H19": 1.14, "C12–C20": 1.56, "C18–C20": 1.52, "Sc1–C22": 2.39, "Sc1–C24": 2.52, "C22–C24": 1.48, "C24–H25": 1.22, "Sc1–C26": 2.42, "C24–C26": 1.53, "C26–H27": 1.27, "Sc1–C28": 2.34, "C26–C28": 1.48, "Sc1–C30": 2.48, "C22–C30": 1.43, "C28–C30": 1.44}, "bader_charge_e": -4.56, "bader_charges_e": {"Sc1": 1.54, "C2": -0.15, "C4": -0.16, "C6": -0.15, "C8": -0.17, "C10": -0.15, "C12": -0.56, "C14": -0.54, "C16": -0.58, "C18": -0.51, "C20": -0.56, "C22": -0.29, "C24": -0.63, "C26": -0.7, "C28": -0.34, "C30": -0.21}, "work_function_eV": {"the_layer_alone": 3.72, "with_it": 3.4}}}, "notes": ["On the clean face's lowest proposed path DFT found no saddle, as it only falls towards the products, so there is no top to compare.", "ScCp3* is bound differently on the clean face (C to 1 Sc (×5)), so the two faces' values are of unlike states."], "doubts": ["Some of these results are doubtful; see the notes after them."], "notes_on_the_results": {"doubts": ["ScCp3* has a moment in r²SCAN+rVV10 that differs from rev-vdW-DF2's by over 2 μB, so that energy may include the slab's own magnetism.", "In rev-vdW-DF2 1 of 4 starts of ScCp3* didn't stay as they were. The lowest of those became ScH(cyclo[CCHCHCHCH])(Cp)* + (Cp)*, 1.96 eV below the given state, which may be short-lived.", "On PET-MAD 19 of 112 starts of ScCp3* broke up, so it may split as it lands. Its state is only the lowest that stayed whole.", "The top has a moment in r²SCAN+rVV10 that differs from rev-vdW-DF2's by over 2 μB, so that energy may include the slab's own magnetism.", "The top had the program's warning on its electronic state: lower energy magnetic state.", "The layer alone has a moment in r²SCAN+rVV10 that differs from rev-vdW-DF2's by over 2 μB, so that energy may include the slab's own magnetism."]}, "run_times": ["a search for a fragment's layers with the learned potential PET-MAD (147 atoms): 5,693 s on 16 vCPUs (Intel Xeon).", "anneals by molecular dynamics, and relaxations with a learned potential, and not DFT (133 atoms): 142 s on one shared H100.", "relaxations with a learned potential, and not DFT (133 atoms): 1 s on one shared H100.", "rev-vdW-DF2 relaxation of a slab in our DFT code, 4 runs (133 atoms): 259 to 1,219 s each on 16 vCPUs (AMD EPYC, Intel Xeon).", "rev-vdW-DF2 single point on a slab in our DFT code, with a search for lower electronic states, 4 runs (133 to 164 atoms): 47 to 750 s each on 16 vCPUs (AMD EPYC, Intel Xeon).", "a search for a fragment's poses with the learned potential PET-MAD (164 atoms): 2,170 s on 16 vCPUs (Intel Xeon).", "a search for a step's saddles with the learned potential PET-MAD (164 atoms): 5,560 s on 16 vCPUs (Intel Xeon).", "rev-vdW-DF2 search for a saddle and its ends in our DFT code, with the learned potential PET-MAD choosing the steps (164 atoms): 5,767 s on 16 vCPUs (AMD EPYC).", "r²SCAN+rVV10 single point on a slab in our DFT code, with a search for lower electronic states, 4 runs (133 to 164 atoms): 217 to 7,394 s each on 16 vCPUs (AMD EPYC, Intel Xeon).", "optB88-vdW single point on a slab in our DFT code, with a search for lower electronic states, 2 runs (133 to 164 atoms): 69 to 117 s each on 16 vCPUs (AMD EPYC, Intel Xeon).", "RPBE single point on a slab in our DFT code, with a search for lower electronic states, 2 runs (133 to 164 atoms): 69 to 120 s each on 16 vCPUs (AMD EPYC, Intel Xeon).", "rev-vdW-DF2 force constants of an adsorbate by finite differences in our DFT code, 6 runs (164 atoms): 1,118 to 5,451 s each on 16 vCPUs (AMD EPYC, Intel Xeon)."]}